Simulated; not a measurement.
{"formula": "ScPt6Cu5", "space_group": "P2/m", "property": "orbital make-up of the electronic states", "method": {"name": "r²SCAN, with Löwdin's projections of the states", "program": "our DFT code", "known_error": "In our tests on 61 crystals, our DFT code and VASP agreed within 0.05 eV on a centre and 1 point on a share nine times in ten, but another choice of orbitals often changes a share by 10 to 60% of itself, and typically moves a centre by 0.1 eV, or by 0.3 for an early metal's d and 0.7 for a metal's p."}, "notes": ["Our DFT code projects the states on free atoms' orbitals, made orthogonal by Löwdin's method, and our own script averages over energy, so counts and shares are approximate.", "A shell's centre is the mean energy of the middle 80% of its filled states, over all its element's atoms, and its marks are the means around their 10% and 90% points. Its count includes its share of the bonds, so a formally empty shell has one too.", "Energies are from the Fermi level, and states are counted down to −12 eV, or −17 for Sc 3d. A shell may have gaps between its marks, so its centre is a mean and needn't be a level. Weight in a distant band can pull a mark far out, and the centre too.", "Densities of states are of both spins, and are converged to about 5%, except beside narrow peaks and in dips. Those at the Fermi level are averaged over about 0.1 eV, so beside a steep edge they take in its tail.", "The rest of the states lies in shells that aren't named, such as most elements' outer s, or in no orbital, as between the atoms. Most metals' empty p shells aren't projected on, so their neighbours' counts and shares take in part of that weight.", "The d shell of Sc is wide enough to take in part of the neighbours' states, so its weight in the filled states and at the Fermi level can be too high.", "These states are calculated without spin–orbit coupling, which would split Pt 5d."], "structure": {"cell": {"a": 4.578, "b": 5.579, "c": 6.616, "beta": 94.44}, "sites": [["Sc", "1a", 0, 0, 0], ["Pt", "2j", 0.5, 0.2555, 0], ["Pt", "4o", 0.1712, 0.253, 0.3388], ["Cu", "1b", 0, 0.5, 0], ["Cu", "2m", 0.3385, 0, 0.6642], ["Cu", "2n", 0.328, 0.5, 0.6742]], "relaxed_in": "r²SCAN", "starting_structure": "a calculated one from the Alexandria database"}, "values": {"filled_shells": {"Sc 3d": {"electrons_per_atom": 1.9, "centre_eV": -3.17, "lower_mark_eV": -5.6, "upper_mark_eV": -0.9}, "Pt 5d": {"electrons_per_atom": 9.1, "centre_eV": -3.14, "lower_mark_eV": -5.3, "upper_mark_eV": -0.8}, "Cu 3d": {"electrons_per_atom": 9.7, "centre_eV": -2.39, "lower_mark_eV": -4.2, "upper_mark_eV": -1.0}}, "states_at_the_fermi_level_per_eV_per_atom": 0.38, "mean_states_per_eV_per_atom_in_ranges_from_the_fermi_level": {"−1.5 to 0 eV": 1.36, "−0.3 to 0 eV": 0.47, "0 to 0.3 eV": 0.34, "0 to 1.5 eV": 0.3}, "shares_at_the_fermi_level_percent": {"Pt 5d": 44, "Cu 3d": 21, "Sc 3d": 4, "the rest": 31}, "states_at_the_fermi_level_per_eV_per_atom_of_its_element": {"Sc 3d": 0.18, "Pt 5d": 0.33, "Cu 3d": 0.19}}, "ground_state": {"method": "r²SCAN", "program": "our DFT code", "energy_above_hull_meV_per_atom": 58, "magnetic_order": "none"}, "notes_on_the_results": {"notes": ["Within 1.5 eV of the Fermi level the density of states, per eV and atom and averaged over about 0.1 eV, is highest (2.27) at the lower end of that range. Within 1.5 eV of the Fermi level it is lowest (0.26) at +1.35 eV."]}, "run_times": {"this_property": ["Our DFT code, r²SCAN single point with density of states (12 atoms, 336 k-points, 1,800-point k-mesh for the density of states): 71 s on 16 vCPUs (Intel Xeon)."]}}